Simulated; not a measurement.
{"formula": "ThO2", "space_group": "Fm-3m", "property": "relaxed structure and ground state", "method": {"name": "PBEsol", "program": "dft", "in_general": "The crystal is relaxed with density functional theory in a plane-wave PAW code, using PBEsol, a GGA functional, with spin. DFT starts from a learned potential's guess (PET-MAD or PET-OMat) where that lies near the starting structure, and from the starting structure too where the guess goes far. A few collinear magnetic orders are tried wherever a moment survives, and the relaxation keeps the starting symmetry unless such an order lowers it. All this is at 0 K, for perfectly ordered crystals, without zero-point energy, spin–orbit coupling, a Hubbard U or long-range dispersion forces."}, "notes": ["Thorium has no stable isotope, so this crystal is radioactive."], "values": {"volume_Å3_per_atom": 14.3, "density_g_per_cm3": 10.22, "formation_energy_eV_per_atom": -3.962, "band_gap_eV": 4.4, "least_direct_gap_eV": 4.48, "magnetic_order": "none"}, "structure": {"cell": {"a": 5.557}, "sites": [["Th", "4a", 0, 0, 0], ["O", "8c", 0.25, 0.25, 0.25]], "relaxed_in": "PBEsol", "starting_structure": "a measured one from the Crystallography Open Database", "before_relaxation": {"space_group": "Fm-3m", "cell": {"a": 5.592}, "sites": [["Th", "4a", 0, 0, 0], ["O", "8c", 0.25, 0.25, 0.25]]}}, "measured": ["Measured at an unlisted temperature: a = 5.592 Å (Hund and Dürrwächter, Zeitschrift für anorganische und allgemeine Chemie 265, 67, 1951; COD 1541590). The relaxed volume is 1.9% smaller."], "notes_on_the_results": {"notes": ["Relaxed ThO₂: space group Fm-3m, 3 atoms in the primitive cell, 14.30 Å³ per atom, 10.22 g/cm³", "Neighbours: Th has 8 O at 2.41 Å [ThO₈ cube]. O has 4 Th at 2.41 Å. The shortest Th–Th distance is 3.93 Å.", "Formation energy: −3.962 eV per atom, from fcc Th (space group Fm-3m) and O₂ molecules.", "Magnetism: no moments survive from a start with parallel spins.", "Band gap (PBEsol): 4.40 eV, indirect, from a point near k = (0.53, 0.53, 0) to a point near k = (0.66, 0.66, 0). At their nearest, the two edges' k-points lie 0.21 Å⁻¹ apart. The least direct gap is 4.48 eV, at a point near k = (0.6, 0.6, 0). Here k is in the reciprocal axes of the conventional cell."]}, "run_times": {"this_calculation": ["PBEsol single point, 2 runs (3 atoms): 3 s (6×6×6 k-mesh, spin-polarised) and 5 s (1,024 k-points) on 4 vCPUs.", "PBEsol relaxation (3 atoms, 6×6×6 k-mesh, 5 steps): 5 s on 4 vCPUs (Intel Xeon).", "PBEsol single point with band energies, 3 runs (3 atoms, 6×6×6 k-mesh): from 3 s (bands at 70 k-points) to 5 s (bands at 22 k-points) on 4 vCPUs (Intel Xeon), summing to 12 s.", "Together these used 1.7 vCPU-minutes."]}}